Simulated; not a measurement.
{"formula": "LaBr3", "space_group": "P6_3/m", "property": "large polarons", "method": {"name": "r²SCAN+rVV10, by Fröhlich's model and Feynman's solution of it, from the band masses, the Born charges and the vibrations at Γ, with the response to a field in r²SCAN", "program": "our DFT code", "known_error": "In our tests on six simple semiconductors and halides, the electrons' coupling lay within 20% of the value that follows from measurements in five (listed by Devreese, arXiv:cond-mat/0004497) and was half of it in CuCl (whose measured phonon we took from memory), and holes, edges of d or f bands and compounds of Pb, Bi or Po weren't tested."}, "notes": ["Spin–orbit coupling is left out. Where an edge is made of the levels of Br, other than s levels, it can change that carrier's mass severalfold, and the other values change with the mass.", "Masses are in electron masses, at the polar phonons' energy from each band edge, and α is the Fröhlich coupling. The model leaves out short-range forces, which can trap a carrier whatever its α.", "Here k is in the reciprocal vectors of the cell that is given.", "The remaining notes are on the crystal's structure and ground state.", "Only estimates put some other structures of this formula higher, so one may still be lower. They rest partly on a stored DFT result in VASP's r²SCAN+rVV10, shifted by a fit to the scale of our DFT code's r²SCAN+rVV10, and partly on a structure that a learned potential relaxed, and DFT didn't.", "The gap of a halide in r²SCAN+rVV10 is typically 25 to 35% too narrow, by our tests."], "structure": {"cell": {"a": 7.964, "c": 4.509}, "sites": [["La", "2c", "1/3", "2/3", 0.25], ["Br", "6h", 0.3841, 0.086, 0.25]], "relaxed_in": "r²SCAN+rVV10", "starting_structure": "a measured one from the Crystallography Open Database"}, "values": {"electron_frohlich_coupling": null, "electron_polaron_binding_meV": null, "electron_polaron_mass_m_e": null, "hole_frohlich_coupling": null, "hole_polaron_binding_meV": null, "hole_polaron_mass_m_e": null, "mean_longitudinal_polar_phonon_meV": 23}, "ground_state": {"method": "r²SCAN+rVV10", "program": "our DFT code", "energy_above_hull_meV_per_atom": 0, "magnetic_order": "none"}, "notes_on_the_results": {"notes": ["ε∞ is 4.20 and ε₀ is 9.28, and 1/ε∞ − 1/ε₀, as a mean over directions, is 0.130. The longitudinal polar modes that screen most lie at about 23 meV.", "Electrons, at Γ: the conductivity mass is 0.44, and α uses ⟨√m⟩² = 9.2. Summed over the polar modes, α is 9.71, and with a mean phonon of 23 meV the length √(ħ/2mω) is 4.3 Å. The polaron is bound by 293 meV, and its mass is 1.4. With the band's anisotropy, the coupling is taken to add to the polaron's mass as α = 4.50 would in a round band. By direction and band, the masses run from about 5.0 to 55 or more, so one mass stands for them only roughly. The polaron's binding and mass are unsure, since so strongly coupled a carrier may well trap itself and hop, which a large polaron's model doesn't describe. None of these numbers for the electrons counts as a value, since in some directions their band turns back short of the energy at which its mass is fitted, which can make the conductivity mass several times too light, and since in r²SCAN+rVV10 another valley at a point near k = (0, 0, 0.29), or a flat stretch of the band, lies within 0.05 eV of their edge, and the model leaves that out.", "Holes, at Γ: the conductivity mass is 1.6, and α uses ⟨√m⟩² = 1.4, over 2 bands. Summed over the polar modes, α is 3.80, and with a mean phonon of 23 meV the length √(ħ/2mω) is 10.9 Å. The polaron is bound by 90.7 meV, and its mass is 4.9. With the band's anisotropy, the coupling is taken to add to the polaron's mass as α = 4.45 would in a round band. The bands' mixing, which is left out, would make the polaron heavier. By direction and band, the masses run from about 0.46 to 4.6 or more, so one mass stands for them only roughly. None of these numbers for the holes counts as a value, since in r²SCAN+rVV10 another valley at M, or a flat stretch of the band, lies within 0.05 eV of their edge, and the model leaves that out."]}, "run_times": {"this_property": ["Our DFT code, r²SCAN+rVV10 finite-difference Γ-point phonons with their ground state (8 atoms, 45 k-points): 19 s on 16 vCPUs (AMD EPYC).", "Our DFT code, r²SCAN DFPT permittivity and Born charges with their ground state (8 atoms, 45 k-points, further k-points of its own for the field's response): 24 s on 4 vCPUs (Intel Xeon Platinum 8488C).", "Our DFT code, r²SCAN+rVV10 single point with band energies, 6 runs (8 atoms, 45 k-points): from 5 s (bands at 7 k-points) to 11 s (bands at 49 k-points) on 4 vCPUs (AMD EPYC), summing to 40 s.", "Together these used 9.3 vCPU-minutes."]}}